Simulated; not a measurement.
{"formula": "Rb2NaAlF6", "space_group": "Fm-3m", "property": "orbital make-up of the electronic states", "method": {"name": "r²SCAN, with Löwdin's projections of the states", "program": "our DFT code", "known_error": "In our tests on 61 crystals, our DFT code and VASP agreed within 0.05 eV on a centre and 1 point on a share nine times in ten, but another choice of orbitals often changes a share by 10 to 60% of itself, and typically moves a centre by 0.1 eV, or by 0.3 for an early metal's d and 0.7 for a metal's p."}, "notes": ["Our DFT code projects the states on free atoms' orbitals, made orthogonal by Löwdin's method, and our own script averages over energy, so counts and shares are approximate.", "A shell's centre is the mean energy of the middle 80% of its filled states, over all its element's atoms, and its marks are the means around their 10% and 90% points. Its count includes its share of the bonds, so a formally empty shell has one too.", "What a shell has below the lowest energy that is counted, as in the 2s bands of N, O and F, is left out, so its count can be short.", "Energies are from the valence-band top, and states are counted down to −12 eV, or −17 for Rb 4p. A shell may have gaps between its marks, so its centre is a mean and needn't be a level. Weight in a distant band can pull a mark far out, and the centre too.", "The shares of the highest filled and the lowest empty state are means over any states that are degenerate with them. Those within 0.3 eV can differ, since a flatter band nearby can outweigh that state.", "These states are calculated without spin–orbit coupling, which would split Rb 4p.", "The remaining notes are on the crystal's structure and ground state.", "The gap of a halide in r²SCAN is typically 25 to 35% too narrow, by our tests."], "caution": "Some of these results are doubtful; see the notes after them.", "values": {"filled_shells": {"Rb 4p": {"electrons_per_atom": 5.9, "centre_eV": -6.51, "lower_mark_eV": -6.7, "upper_mark_eV": -5.9}, "Al 3p": {"electrons_per_atom": 0.5, "centre_eV": -2.75, "lower_mark_eV": -5.5, "upper_mark_eV": -1.9}, "F 2p": {"electrons_per_atom": 5.8, "centre_eV": -1.22, "lower_mark_eV": -2.9, "upper_mark_eV": -0.2}}, "shares_within_0.3_eV_of_the_valence_band_top_percent": {"F 2p": 99, "the rest": 1}, "shares_within_0.3_eV_of_the_conduction_band_bottom_percent": {"F 2p": 1, "the rest": 99}, "shares_of_the_highest_filled_state_percent": {"F 2p": 100}, "shares_of_the_lowest_empty_state_percent": {"the rest": 100}}, "structure": {"cell": {"a": 8.271}, "sites": [["Rb", "8c", 0.25, 0.25, 0.25], ["Na", "4a", 0, 0, 0], ["Al", "4b", 0.5, 0.5, 0.5], ["F", "24e", 0.2794, 0, 0]], "relaxed_in": "r²SCAN", "starting_structure": "a calculated one from the Materials Project"}, "ground_state": {"method": "r²SCAN", "program": "our DFT code", "energy_above_hull_meV_per_atom": 0, "magnetic_order": "none"}, "notes_on_the_results": {"notes": ["The highest energy at which Rb 4p holds most of the states is −6.25 eV, and the next band begins 2.00 eV above that.", "The rest of the states lies in shells that aren't named, such as most elements' outer s, or in no orbital, as between the atoms. At the conduction-band bottom it is so large that the named shells are a poor description. Most metals' empty p shells aren't projected on, so their neighbours' counts and shares take in part of that weight."]}, "run_times": {"this_property": ["Our DFT code, r²SCAN single point with density of states (10 atoms, 6×6×6 k-mesh, 12×12×12 k-mesh for the density of states): 5 s on 16 vCPUs (AMD EPYC)."]}}